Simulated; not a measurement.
{"title": "H₂(g) + Cl* → H* + HCl(g), at a surface Si atom on Cl-covered Si(001)-2×1, strained by −3.0% in its plane", "sort": "exchange with a surface group", "process": "epitaxy on Si from the vapour, or its doping, pretreatment or contamination", "equation": "H₂(g) + Cl* → H* + HCl(g)", "surface": "Cl-covered Si(001)-2×1, strained by −3.0% in its plane: rows of dimers, eight to a cell. Each dangling bond bears Cl. The site is a surface Si atom. In the equation, * marks a group on the surface.", "molecules": ["hydrogen"], "series": [{"series": "exchange with a surface group, as the strain changes (reaction: H₂(g) + Cl* → H* + HCl(g); crystal: Si; face: (001)-2×1; cover of the other sites: Cl; at a surface Si atom)", "what_changes": "the strain", "here": "strained by −3.0% in its plane"}, {"series": "exchange with a surface group, as the reaction changes (crystal: Si; face: (001)-2×1; cover of the other sites: Cl; strain: strained by −3.0% in its plane; at a surface Si atom)", "what_changes": "the reaction", "here": "H₂(g) + Cl* → H* + HCl(g)"}], "method": {"slab": "The slab has 7 atomic layers, and was built, before its strain, at the bulk's r²SCAN+rVV10 lattice constants. Its lowest two layers are held, as is the underside's ending of H. The top's reconstruction and cover were chosen, and weren't tested against others. For this record DFT relaxed all but the 64 held atoms of the slab's 160 (Si₁₁₂H₃₂Cl₁₆), in a periodic cell of 14.91 by 14.91 Å at 90° (2.22 nm²) that is 27.5 Å high.", "dft": "Plane-wave PAW DFT in our DFT code, with a cutoff of 510 eV (around which the plane waves fade out), the single k-point (0.25, 0.25), Gaussian smearing of 0.02 eV and a dipole correction. Each gas is one molecule in a box, at the same cutoff. Structures were converged on r²SCAN+rVV10's own forces, to 0.03 eV/Å unless a doubt says otherwise, by our optimiser, in which a learned potential only chooses the next point. Each energy is then a single point with a search for lower electronic states, magnetic ones included. The values in HSE06-D3(BJ), rev-vdW-DF2, RPBE and ωB97M-V are such single points on r²SCAN+rVV10's structures, and not those methods' own minima or saddles. RPBE has no dispersion term, so can put a state that dispersion binds, as it does a large adsorbed molecule, far too high.", "search": "Paths were searched with the potential PET-MAD (PET-MAD-S 1.6, learned from r²SCAN without spin), with D3(BJ) added. From 1 choice of reacting atoms it relaxed 112 poses with the bonds half made, tried to climb from 16 of them to saddles, and drove the bonds from 10 other starts, and found 26 paths, repeats included. 2 of the lowest paths were then tried in DFT. The record gives one that runs downhill from the gas if there is one, and otherwise the lowest, preferring those without side reactions. Each saddle has a negative curvature in DFT, and was followed down on both sides. A lower path, or another reaction altogether, may exist. Any barrier between the gas and the path's start wasn't searched for in DFT.", "clusters": "A value “on a cluster” is the slab's in ωB97M-V, plus the named method's less ωB97M-V's on H11ClSi4, which is cut from each structure around the reacting atoms, with H on its 9 cut bonds. A gas is its own cluster. Those runs are our DFT code's, all-electron and scalar-relativistic, with the functionals in x2c-TZVPPall with added diffuse functions, and with no counterpoise correction. CCSD(T) is on restricted Hartree–Fock orbitals, with a frozen core and frozen natural orbitals, in x2c-TZVPPall, and MP2 adds the step to x2c-QZVPPall with diffuse functions, without extrapolating. Whatever the cluster leaves out, such as most of a molecule's binding by dispersion, stays the hybrid's. As a test of the cut, the change from r²SCAN+rVV10 to ωB97M-V in the barrier differs by 0.04 eV between cluster and slab, or 2% of that value.", "zero_point_terms": "They are harmonic, from the vibrations of 7 atoms at and around the reacting bonds, with all the others held. Each is for r²SCAN+rVV10's own states, and needn't suit a method whose value is between others.", "warnings": "The optimiser's points go through the program's interface for dynamics, which can warn of a trajectory's energy whenever the search jumps to an unrelated structure. A real change of electronic state at a given structure shows against its single point, and is then listed as a doubt."}, "known_errors": ["This sort of step hasn't been checked against measurements. Where 17 of our saddles' energies from the gas were set against experiments, mostly for small molecules on silicon and metals, r²SCAN+rVV10 was off by 0.38 eV on average (70% of their mean size), and too low in 16. On the same structures the error was 0.30 eV (55%) in rev-vdW-DF2, 0.28 eV (51%) in RPBE.", "In 94 random steps of this kind, a second search with two to four times the tries found a path more than 0.1 eV lower, or one with no barrier, in 6, where barriers averaged 1.0 eV. Six slower ones hadn't ended, and neither search can find a mechanism that wasn't among its routes.", "On our structures, mostly of non-metals, VASP's single points repeated 133 of r²SCAN+rVV10's barriers to 0.008 eV on average (1% of their mean size), and 159 reaction energies to 0.012 eV (1%). A finer k-mesh moved such values by under 0.01 eV on average (under 1%), and by 0.17 eV at most.", "Energies are electronic ones, extrapolated to no smearing, with no zero-point, thermal or entropy terms and no spin–orbit coupling. They hold for this slab and coverage, and the slab's size wasn't varied for this case."], "reacting_bonds": {"site_and_mechanism": "the two bonds swap partners", "bonds_to_form": ["H161–Si11", "H162–Cl159"], "bonds_to_break": ["H161–H162", "Si11–Cl159"]}, "outcome": "One saddle was found on the path.", "values": [{"quantity": "barrier", "definition": "The energy of the saddle less that of the adsorbed complex. The path itself starts 0.38 eV above the latter, and no barrier between those two was calculated.", "eV": {"r²SCAN+rVV10": 2.1, "CCSD(T) on a cluster": 2.43, "HSE06-D3(BJ)": 2.15, "rev-vdW-DF2": 2.04, "RPBE": 2.18, "ωB97M-V": 2.37}, "agreement": "The slab's 4 methods with dispersion span 0.33 eV, or 16% of r²SCAN+rVV10's value.", "zero_point_term_to_add_eV": {"r²SCAN+rVV10": 0.03}}, {"quantity": "saddle's energy from the gas", "definition": "The energy of the saddle less that of the reactants apart. It's negative where the saddle lies below the gas's level.", "eV": {"r²SCAN+rVV10": 2.07, "CCSD(T) on a cluster": 2.39, "HSE06-D3(BJ)": 2.1, "rev-vdW-DF2": 2.0, "RPBE": 2.18, "ωB97M-V": 2.33}, "agreement": "The slab's 4 methods with dispersion agree on the sign, and span 0.33 eV, or 16% of r²SCAN+rVV10's value. RPBE, without dispersion, has the same sign as r²SCAN+rVV10.", "zero_point_term_to_add_eV": {"r²SCAN+rVV10": 0.06}}, {"quantity": "reverse barrier", "definition": "The energy of the saddle less that of the path's end.", "eV": {"r²SCAN+rVV10": 1.49, "CCSD(T) on a cluster": 1.87, "HSE06-D3(BJ)": 1.57, "rev-vdW-DF2": 1.43, "RPBE": 1.73, "ωB97M-V": 1.79}, "agreement": "The slab's 4 methods with dispersion span 0.36 eV, or 24% of r²SCAN+rVV10's value.", "zero_point_term_to_add_eV": {"r²SCAN+rVV10": -0.05}}, {"quantity": "adsorption energy", "definition": "The energy of the adsorbed complex less that of the reactants apart. It's negative where the gas binds, before it reacts. Only places near the reacting sites were searched.", "eV": {"r²SCAN+rVV10": -0.03, "CCSD(T) on a cluster": -0.04, "HSE06-D3(BJ)": -0.04, "rev-vdW-DF2": -0.04, "RPBE": 0.0, "ωB97M-V": -0.04}, "agreement": "The slab's 4 methods with dispersion agree on the sign, and span 0.01 eV.", "zero_point_term_to_add_eV": {"r²SCAN+rVV10": 0.03}}, {"quantity": "reaction energy", "definition": "The energy of the products apart less that of the reactants apart. It's negative where the step releases energy. The surface after was relaxed from this path's end, and may not be in its lowest form.", "eV": {"r²SCAN+rVV10": 0.74, "CCSD(T) on a cluster": 0.67, "HSE06-D3(BJ)": 0.72, "rev-vdW-DF2": 0.73, "RPBE": 0.42, "ωB97M-V": 0.7}, "agreement": "The slab's 4 methods with dispersion agree on the sign, and span 0.04 eV, or 5% of r²SCAN+rVV10's value. RPBE, without dispersion, has the same sign as r²SCAN+rVV10.", "zero_point_term_to_add_eV": {"r²SCAN+rVV10": 0.08}}, {"quantity": "reaction energy before anything leaves", "definition": "The energy of the path's end less that of the reactants apart.", "eV": {"r²SCAN+rVV10": 0.58, "CCSD(T) on a cluster": 0.51, "HSE06-D3(BJ)": 0.53, "rev-vdW-DF2": 0.56, "RPBE": 0.44, "ωB97M-V": 0.54}, "agreement": "The slab's 4 methods with dispersion agree on the sign, and span 0.05 eV, or 9% of r²SCAN+rVV10's value. RPBE, without dispersion, has the same sign as r²SCAN+rVV10.", "zero_point_term_to_add_eV": {"r²SCAN+rVV10": 0.11}}, {"quantity": "desorption energy of what leaves", "definition": "The energy of the products apart less that of the path's end. It includes the surface's relaxation afterwards, and no barrier to it was searched for.", "eV": {"r²SCAN+rVV10": 0.16, "CCSD(T) on a cluster": 0.16, "HSE06-D3(BJ)": 0.19, "rev-vdW-DF2": 0.16, "RPBE": -0.03, "ωB97M-V": 0.16}, "agreement": "The slab's 4 methods with dispersion agree on the sign, and span 0.03 eV, or 19% of r²SCAN+rVV10's value.", "zero_point_term_to_add_eV": {"r²SCAN+rVV10": -0.03}}], "rate_constants": {"about": "log₁₀ of rates in s⁻¹ over one saddle at one site, by harmonic transition-state theory. Each takes its method's energies, and r²SCAN+rVV10's quantum vibrations of the atoms that the zero-point terms cover, with those under 50 cm⁻¹ raised to that. The spread is that of the methods with dispersion. It isn't the whole error, since tunnelling, other paths, anharmonic motion and the other atoms' entropy are left out. None is given where a barrier is too low for the theory, or from a molecule that the method binds by under 3kT. They haven't been checked against measurements, and aren't rates of growth or etching.", "tables": [{"of": "From the gas over the saddle. It's for a free site and an ideal gas at 1 Torr, and holds while adsorbed molecules mostly desorb again. None is given where they would mostly fill the site.", "rates": [{"celsius": 400, "log10_per_second": {"r²SCAN+rVV10": -11.5, "CCSD(T) on a cluster": -13.9, "HSE06-D3(BJ)": -11.7, "rev-vdW-DF2": -11.0, "RPBE": -12.3, "ωB97M-V": -13.4}, "spread_in_decades": 2.9}, {"celsius": 600, "log10_per_second": {"r²SCAN+rVV10": -7.9, "CCSD(T) on a cluster": -9.7, "HSE06-D3(BJ)": -8.1, "rev-vdW-DF2": -7.5, "RPBE": -8.5, "ωB97M-V": -9.4}, "spread_in_decades": 2.2}, {"celsius": 800, "log10_per_second": {"r²SCAN+rVV10": -5.6, "CCSD(T) on a cluster": -7.1, "HSE06-D3(BJ)": -5.8, "rev-vdW-DF2": -5.3, "RPBE": -6.2, "ωB97M-V": -6.9}, "spread_in_decades": 1.8}, {"celsius": 1000, "log10_per_second": {"r²SCAN+rVV10": -4.1, "CCSD(T) on a cluster": -5.3, "HSE06-D3(BJ)": -4.2, "rev-vdW-DF2": -3.8, "RPBE": -4.5, "ωB97M-V": -5.1}, "spread_in_decades": 1.5}]}]}, "states": {"about": "All of these are r²SCAN+rVV10's, unless a key names another method. An atom's number is its place in the cell, and a bonded neighbour is any atom within about 1.3 times the sum of the covalent radii, which at a saddle can be a mere contact. Energies count from the surface before the step, with any arriving gas far away. An imaginary wavenumber is from DFT's curvature along a direction that the optimiser's model gave, so its size is a lower limit. Stiff vibrations are the harmonic ones above 1300 cm⁻¹, of the atoms around the reacting bonds alone. Bader's charges are left out where their basins were doubtful, and on a slab with covalent bonds between like atoms, where their signs can mislead. Löwdin's are on another scale, and are too positive by the electrons that their orbitals miss, as their mean shows. A slab's gap and edges are those of the whole thin slab at its k-points, surface states and underside included, so they aren't the material's own. Those points omit Γ, so they can overstate even the slab's gap, and serve only to compare states. Where a molecule has no bound empty level, its LUMO is a state of its box. The dipole is the whole cell's, and is positive where its positive end is on top.", "in_order": [{"state": "the surface before the step", "is": "a minimum", "lengths_Å": {"Si11–Cl159": 2.05}, "bonded_neighbours_Å": {"Si11": "Cl159 2.05, Si23 2.32, Si27 2.32, Si12 2.40", "Cl159": "Si11 2.05"}, "loewdin_charges_e": {"Si11": 0.37, "Cl159": -0.19, "mean of all atoms": 0.04}, "gap_eV": {"r²SCAN+rVV10": 1.55, "HSE06-D3(BJ)": 2.03}, "band_edges_from_the_vacuum_eV": {"r²SCAN+rVV10": {"highest_filled": -6.12, "lowest_empty": -4.57}, "HSE06-D3(BJ)": {"highest_filled": -6.48, "lowest_empty": -4.44}}, "dipole_e_Å": -1.08}, {"state": "the arriving gas", "is": "a molecule of H₂", "lengths_Å": {"H161–H162": 0.74}, "stiff_vibrations_per_cm": [4431], "bonded_neighbours_Å": {"H161": "H162 0.74", "H162": "H161 0.74"}, "loewdin_charges_e": {"H161": 0.04, "H162": 0.04, "mean of all atoms": 0.04}, "homo_lumo_gap_eV": {"r²SCAN+rVV10": 10.91, "HSE06-D3(BJ)": 11.48}}, {"state": "the adsorbed complex", "is": "a minimum off the path, the lowest that was found with the gas whole, which may lie at another site", "energy_eV": -0.03, "lengths_Å": {"H161–H162": 0.74, "H161–Cl157": 3.37, "H161–Cl159": 3.38}, "stiff_vibrations_per_cm": [4416], "bonded_neighbours_Å": {"Cl157": "Si15 2.06", "Cl159": "Si11 2.06", "H161": "H162 0.74", "H162": "H161 0.74"}, "loewdin_charges_e": {"Cl157": -0.19, "Cl159": -0.19, "H161": 0.03, "H162": 0.04, "mean of all atoms": 0.04}, "gap_eV": {"r²SCAN+rVV10": 1.55, "HSE06-D3(BJ)": 2.03}, "dipole_e_Å": -1.08}, {"state": "the path's start", "is": "a minimum", "energy_eV": 0.35, "lengths_Å": {"H161–Si11": 2.65, "H162–Cl159": 2.52, "H161–H162": 0.75, "Si11–Cl159": 2.06}}, {"state": "the saddle", "is": "a saddle", "energy_eV": 2.07, "lengths_Å": {"H161–Si11": 1.66, "H162–Cl159": 1.57, "H161–H162": 0.99, "Si11–Cl159": 2.54}, "angles_deg": {"H162–H161–Si11": 88, "Cl159–Si11–H161": 69, "H161–H162–Cl159": 154, "Si11–Cl159–H162": 48}, "imaginary_wavenumber_per_cm": 920, "stiff_vibrations_per_cm": [1503, 1808], "bonded_neighbours_Å": {"Si11": "H161 1.66, Si27 2.33, Si23 2.33, Si12 2.46, Cl159 2.54", "Cl159": "H162 1.57, Si11 2.54", "H161": "H162 0.99, Si11 1.66", "H162": "H161 0.99, Cl159 1.57"}, "loewdin_charges_e": {"Si11": 0.34, "Cl159": -0.27, "H161": -0.06, "H162": 0.22, "mean of all atoms": 0.04}, "gap_eV": {"r²SCAN+rVV10": 1.54, "HSE06-D3(BJ)": 2.02}, "dipole_e_Å": -1.11}, {"state": "the path's end", "is": "a minimum", "energy_eV": 0.58, "lengths_Å": {"H161–Si11": 1.49, "H162–Cl159": 1.29, "H161–H162": 2.85, "Si11–Cl159": 4.25}, "stiff_vibrations_per_cm": [2204, 2860], "bonded_neighbours_Å": {"Si11": "H161 1.49, Si23 2.32, Si27 2.32, Si12 2.40", "Cl159": "H162 1.29", "H161": "Si11 1.49", "H162": "Cl159 1.29"}, "loewdin_charges_e": {"Si11": 0.15, "Cl159": -0.2, "H161": -0.01, "H162": 0.25, "mean of all atoms": 0.04}, "gap_eV": {"r²SCAN+rVV10": 1.57, "HSE06-D3(BJ)": 2.05}, "dipole_e_Å": -1.18}, {"state": "the surface after the step", "is": "a minimum", "lengths_Å": {"H161–Si11": 1.49}, "stiff_vibrations_per_cm": [2198], "bonded_neighbours_Å": {"Si11": "H161 1.49, Si23 2.32, Si27 2.32, Si12 2.40", "H161": "Si11 1.49"}, "loewdin_charges_e": {"Si11": 0.16, "H161": -0.01, "mean of all atoms": 0.04}, "gap_eV": {"r²SCAN+rVV10": 1.57, "HSE06-D3(BJ)": 2.04}, "band_edges_from_the_vacuum_eV": {"r²SCAN+rVV10": {"highest_filled": -6.1, "lowest_empty": -4.53}, "HSE06-D3(BJ)": {"highest_filled": -6.44, "lowest_empty": -4.4}}, "dipole_e_Å": -1.03}, {"state": "the leaving gas", "is": "a molecule of HCl", "lengths_Å": {"H162–Cl159": 1.28}, "stiff_vibrations_per_cm": [2971], "bonded_neighbours_Å": {"Cl159": "H162 1.28", "H162": "Cl159 1.28"}, "loewdin_charges_e": {"Cl159": -0.19, "H162": 0.28, "mean of all atoms": 0.05}, "homo_lumo_gap_eV": {"r²SCAN+rVV10": 7.77, "HSE06-D3(BJ)": 8.29}}]}, "structures": {"about": "Positions in Å of the reacting groups and the atoms that hold them, with the vacuum along +z. The slab is periodic in its plane, so two bonded atoms may be printed a cell apart. The minima and saddles are r²SCAN+rVV10's.", "the path's start": "Si11 8.23 7.46 15.21; Si12 10.60 7.46 15.17; Si23 7.55 5.61 13.96; Si27 7.55 9.31 13.96; Cl159 7.71 7.46 17.21; H161 5.58 7.46 15.09; H162 5.60 7.46 15.83", "the saddle": "Si11 8.05 7.45 15.25; Si12 10.51 7.45 15.21; Si23 7.54 5.61 13.91; Si27 7.54 9.31 13.92; Cl159 8.18 7.51 17.78; H161 6.53 7.43 15.91; H162 6.95 7.46 16.81", "the path's end": "Si11 8.08 7.46 15.22; Si12 10.48 7.46 15.19; Si23 7.53 5.60 13.93; Si27 7.53 9.31 13.93; Cl159 8.40 8.05 19.41; H161 7.52 7.45 16.60; H162 9.44 7.93 18.66"}, "run_times": ["relaxations with the learned potential PET-MAD and D3(BJ) (160 atoms): 47 s on 8 vCPUs (AMD EPYC).", "search for the step's paths with the learned potential PET-MAD and D3(BJ) (162 atoms): 1,934 s on 16 vCPUs (AMD EPYC).", "r²SCAN+rVV10 relaxation in our DFT code, with the learned potential PET-MAD choosing the steps, 4 runs (160 to 162 atoms): 57 to 106 s each on 16 vCPUs (AMD EPYC, AMD EPYC 9755, Intel Xeon).", "r²SCAN+rVV10 single point in our DFT code, with a search for lower electronic states, 7 runs (160 to 162 atoms): 111 to 452 s each on 16 vCPUs (AMD EPYC, AMD EPYC 9755, Intel Xeon).", "r²SCAN+rVV10 relaxation of a molecule in our DFT code, with the learned potential PET-MAD choosing the steps, 2 runs (2 atoms): 15 to 23 s each on 8 vCPUs (AMD EPYC, AMD EPYC 9755).", "r²SCAN+rVV10 single point of a molecule in our DFT code, with a search for lower electronic states, 2 runs (2 atoms): 18 to 27 s each on 8 vCPUs (AMD EPYC, AMD EPYC 9755).", "r²SCAN+rVV10 search for saddles and their ends in our DFT code, with the learned potential PET-MAD choosing the steps (162 atoms): 864 s on 16 vCPUs (AMD EPYC).", "rev-vdW-DF2 single point of a molecule in our DFT code, with a search for lower electronic states, 2 runs (2 atoms): 9 to 14 s each on 8 vCPUs (AMD EPYC, AMD EPYC 9755).", "RPBE single point of a molecule in our DFT code, with a search for lower electronic states, 2 runs (2 atoms): 6 to 8 s each on 8 vCPUs (AMD EPYC, AMD EPYC 9755).", "HSE06-D3(BJ) single point of a molecule in our DFT code, with a search for lower electronic states, 2 runs (2 atoms): 9 to 13 s each on 8 vCPUs (AMD EPYC, AMD EPYC 9755).", "ωB97M-V single point of a molecule in our DFT code, with a search for lower electronic states, 2 runs (2 atoms): 22 to 54 s each on 8 vCPUs (AMD EPYC, AMD EPYC 9755).", "rev-vdW-DF2 single point in our DFT code, with a search for lower electronic states (160 atoms): 90 s on 16 vCPUs (AMD EPYC).", "RPBE single point in our DFT code, with a search for lower electronic states (160 atoms): 55 s on 16 vCPUs (AMD EPYC).", "HSE06-D3(BJ) single point in our DFT code, with a search for lower electronic states (160 atoms): 673 s on 16 vCPUs (AMD EPYC).", "a run of our DFT code that needed more memory, 2 runs (160 atoms): 708 to 1,071 s each on 16 vCPUs (AMD EPYC).", "ωB97M-V single point in our DFT code, with a search for lower electronic states (160 atoms): 2,613 s on 32 vCPUs (AMD EPYC 9755).", "rev-vdW-DF2 single points on 4 structures in our DFT code, with a search for lower electronic states (162 atoms): 350 s on 16 vCPUs (AMD EPYC).", "RPBE single points on 4 structures in our DFT code, with a search for lower electronic states (162 atoms): 385 s on 16 vCPUs (Intel Xeon).", "HSE06-D3(BJ) single points on 4 structures in our DFT code, with a search for lower electronic states (162 atoms): 6,003 s on 16 vCPUs (AMD EPYC 9755).", "ωB97M-V single points on 4 structures in our DFT code, with a search for lower electronic states (162 atoms): 9,459 s on 32 vCPUs (Intel Xeon).", "r²SCAN+rVV10 force constants by finite differences in our DFT code, 5 runs (160 to 162 atoms): 336 to 1,691 s each on 16 vCPUs (AMD EPYC, Intel Xeon).", "r²SCAN+rVV10 force constants by finite differences in our DFT code, 2 runs (2 atoms): 22 to 41 s each on 8 vCPUs (AMD EPYC, AMD EPYC 9755).", "single points of a molecule or a capped cluster in HSE06-D3(BJ), ωB97M-V, r²SCAN+rVV10, in a triple-zeta basis, in our DFT code, 7 runs (2 to 16 atoms): 5 to 30 s each on 8 vCPUs (AMD EPYC, Intel Xeon).", "CCSD(T) of a molecule or a capped cluster in a triple-zeta basis, with MP2 in a quadruple-zeta one, in our DFT code, 7 runs (2 to 16 atoms): 5 to 201 s each on 8 vCPUs (AMD EPYC, Intel Xeon)."]}